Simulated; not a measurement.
{"formula": "ZnCo2S4", "space_group": "Fd-3m", "property": "Bader charges", "method": {"name": "r²SCAN, with Bader's analysis of the density", "program": "our DFT code", "known_error": "In our tests on over 100 crystals, our DFT code's and VASP's mean charges of an element differed by 0.01 e in the median, and by about 0.3 e at most, in perchlorates, where our DFT code's match a calculation with all the electrons."}, "notes": ["A Bader charge is not an oxidation state: in a salt it's usually smaller, and in an alloy it also counts how the atoms share the space.", "Our own script averages the atoms' charges, and gives any maximum of the density on a bond between two like atoms of a non-metal or metalloid to those atoms."], "structure": {"origin_choice": 2, "cell": {"a": 9.582}, "sites": [["Zn", "8a", 0.125, 0.125, 0.125], ["Co", "16d", 0.5, 0.5, 0.5], ["S", "32e", 0.2647, 0.2647, 0.2647]], "relaxed_in": "r²SCAN", "starting_structure": "a calculated one from the Materials Project"}, "values": {"mean_charges_e": {"Zn": 0.93, "Co": 0.83, "S": -0.65}, "mean_basin_volumes_Å3": {"Zn": 13.3, "Co": 9.2, "S": 19.6}}, "ground_state": {"method": "r²SCAN", "program": "our DFT code", "energy_above_hull_meV_per_atom": 5, "magnetic_order": "none"}, "notes_on_the_results": {"notes": ["The remaining notes are on the crystal's structure and ground state.", "At its size, the gap in r²SCAN is typically 20 to 40% too narrow, by our tests, and can be under half the real one."]}, "run_times": {"this_property": ["Our DFT code, r²SCAN single point with Bader charges (14 atoms, 6×6×6 k-mesh): 23 s on 4 vCPUs (AMD EPYC)."]}}